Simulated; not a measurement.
{"formula": "As2Se2S", "space_group": "R3m", "property": "large polarons", "method": {"name": "r²SCAN+rVV10, by Fröhlich's model and Feynman's solution of it, from the band masses, the Born charges and the vibrations at Γ, with the response to a field in r²SCAN", "program": "dft", "known_error": "In our tests on six simple semiconductors and halides, the electrons' coupling lay within 20% of the value that follows from measurements in five (listed by Devreese, arXiv:cond-mat/0004497) and was half of it in CuCl (whose measured phonon we took from memory), and holes, edges of d or f bands and compounds of Pb, Bi or Po weren't tested."}, "notes": ["Spin–orbit coupling is left out. Where an edge is made of the levels of As or Se, other than s levels, it can change that carrier's mass severalfold, and the other values change with the mass.", "Masses are in electron masses, at the polar phonons' energy from each band edge, and α is the Fröhlich coupling. The model leaves out short-range forces, which can trap a carrier whatever its α.", "Here k is in the reciprocal vectors of the cell that is given."], "caution": "Some of these results are doubtful; see the notes after them.", "values": {"electron_frohlich_coupling": null, "electron_polaron_binding_meV": null, "electron_polaron_mass_m_e": null, "hole_frohlich_coupling": null, "hole_polaron_binding_meV": null, "hole_polaron_mass_m_e": null, "mean_longitudinal_polar_phonon_meV": null}, "structure": {"cell": {"a": 3.719, "c": 27.732}, "sites": [["As", "3a", 0, 0, 0], ["As", "3a", 0, 0, 0.2053], ["Se", "3a", 0, 0, 0.3865], ["Se", "3a", 0, 0, 0.602], ["S", "3a", 0, 0, 0.8248]], "relaxed_in": "r²SCAN+rVV10", "starting_structure": "a calculated one from the Open Quantum Materials Database"}, "ground_state": {"method": "r²SCAN+rVV10", "program": "dft", "energy_above_hull_meV_per_atom": 79, "magnetic_order": "none"}, "notes_on_the_results": {"notes": ["A vibration at Γ is imaginary, at 63i cm⁻¹, so the crystal would distort. That vibration's kinetic energy is 57% As, 28% Se and 15% S.", "ε∞ is 24.58. What follows is for the undistorted crystal, and leaves out any vibration that stays imaginary with the long wave's own field. By the others, 1/ε∞ − 1/ε₀, as a mean over directions, is 0.0579. The longitudinal polar modes that screen most lie between 2 and 29 meV. One mean stands for them only roughly. Of all this, only ε∞ counts as a value.", "Electrons, at Γ: the conductivity mass is 0.19, and α uses ⟨√m⟩² = 0.23. Summed over the polar modes, α is 1.50, and with a mean phonon of 10 meV the length √(ħ/2mω) is 41.7 Å. The polaron is bound by 14.8 meV, and its mass is 0.23. With the band's anisotropy, the coupling is taken to add to the polaron's mass as α = 1.18 would in a round band. By direction and band, the masses run from about 0.13 to 1.2 or more, so one mass stands for them only roughly. At 0.34 Å⁻¹ from this edge the band is still within 0.03 eV of it, where even the heaviest fitted mass would put it 0.36 eV away. So the band is flatter along that way than the model takes it to be, or has another valley there, and these carriers' values are rough. None of these numbers for the electrons counts as a value, since the crystal would distort.", "Holes, at a point near k = (0.18, 0, 1.42): the conductivity mass is 0.40, and α uses ⟨√m⟩² = 0.50. Summed over the polar modes, α is 1.42, and with a mean phonon of 14 meV the length √(ħ/2mω) is 23.6 Å. The polaron is bound by 20.0 meV, and its mass is 0.60. With the band's anisotropy, the coupling is taken to add to the polaron's mass as α = 2.18 would in a round band. By direction and band, the masses run from about 0.20 to 2.7 or more, so one mass stands for them only roughly. Another valley at a point near k = (0.01, 0.01, 0), 0.07 eV further from the gap, is left out. None of these numbers for the holes counts as a value, since the crystal would distort.", "With so narrow a calculated gap, ε∞ and a light band's mass can be far off, and the polarons' values with them.", "The remaining notes are on the crystal's structure and ground state.", "Another structure of this formula, one from our own calculations in space group P1, lies 77 meV per atom below the crystal.", "At its size, the gap in r²SCAN+rVV10 is typically 20 to 40% too narrow, by our tests, and can be under half the real one."]}, "run_times": {"this_property": ["r²SCAN+rVV10 finite-difference Γ-point phonons with their ground state (5 atoms, 338 k-points): 25 s on 16 vCPUs (AMD EPYC).", "r²SCAN DFPT permittivity and Born charges with their ground state (5 atoms, 338 k-points, 1,728-point k-mesh for the density and further k-points of its own for the field's response): 39 s on 16 vCPUs (AMD EPYC).", "r²SCAN+rVV10 single point with band energies, 8 runs (5 atoms, 338 k-points): from 8 s (bands at 6 k-points) to 16 s (bands at 197 k-points) on 4 vCPUs, summing to 90 s.", "Together these used 23 vCPU-minutes."]}}